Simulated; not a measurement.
{"series": "Permittivity and gap: anatase TiO₂ with 1 Mg for Ti and 2 M for Ti in 8 formula units, in the lowest arrangement found, stress-free", "what_changes": "M", "about": "These values are gathered from the members' own records, and the series may have further members that aren't given here. A pair of members is compared in the methods that have both. The methods disagree on it if two put it in opposite orders, each by more than any stated margin, and it's otherwise too close to tell if one is within that margin. Signs are counted likewise. A percentage is null where the mean size is within the margin. Agreement between methods doesn't show that they're right.", "quantities": [{"quantity": "1000 over the mean static permittivity", "methods_and_checks": ["DFT in VASP at 0 K, in small ordered cells, from structures that the learned potential PET-MAD proposed. Each functional has its own relaxations. A ferroelectric cell's permittivity is that of one frozen domain. So a dopant or strain that makes it more polar can lower it here, and yet raise it at room temperature, by bringing the Curie point nearer. No such permittivity has a check against measurements. Of the checks against measurements that bear on such cells, r²SCAN+rVV10 passed 1 and missed 3, as the members' records say. It missed the check of changes with doping and alloying. A doped cell is one arrangement in one shape of cell, either of which can decide the sign of a change."], "members": [{"member": "Sb", "note": "By formal charges, its ions' shifts give a polarisation in µC/cm² of 1.3 in r²SCAN+rVV10, 1.3 in PBEsol and 1.3 in the LDA.", "r²SCAN+rVV10": 39.6, "PBEsol": 36.5, "LDA": 42.6}, {"member": "Ta", "note": "As the cell repeats, its added Ta and Mg atoms form endless sheets of sites under 4 Å apart. By formal charges, its ions' shifts give a polarisation in µC/cm² of 2.4 in r²SCAN+rVV10, 2.5 in PBEsol and 2.5 in the LDA. Its own record lists a doubt.", "r²SCAN+rVV10": 18.8, "PBEsol": 13.2, "LDA": 22.1}], "agreement": {"margin": 0.5, "all methods": {"on_each_member's_sign": {"agree": 2, "disagree": 0}, "on_each_pair's_order": {"agree": 1, "disagree": 0}}, "PBEsol against r²SCAN+rVV10": {"on_each_member's_sign": {"agree": 2, "disagree": 0}, "on_each_pair's_order": {"agree": 1, "disagree": 0}, "mean_difference": -4.35, "mean_absolute_difference_as_percent_of_the_mean_size": 14.9, "mean_absolute_difference_in_changes_between_members_as_percent_of_their_mean_size": 12.0}, "LDA against r²SCAN+rVV10": {"on_each_member's_sign": {"agree": 2, "disagree": 0}, "on_each_pair's_order": {"agree": 1, "disagree": 0}, "mean_difference": 3.15, "mean_absolute_difference_as_percent_of_the_mean_size": 10.8, "mean_absolute_difference_in_changes_between_members_as_percent_of_their_mean_size": 1.4}}}, {"quantity": "the permittivity between fields of ±1 MV/cm along the most polarisable axis", "methods_and_checks": ["DFT in VASP at 0 K, in small ordered cells, from structures that the learned potential PET-MAD proposed. Each functional has its own relaxations. Of the checks against measurements that bear on such cells, r²SCAN+rVV10 passed none and missed 1, as the members' records say. A doped cell is one arrangement in one shape of cell, either of which can decide the sign of a change."], "members": [{"member": "Sb", "r²SCAN+rVV10": 29.4, "PBEsol": 32.1, "LDA": 26.9}, {"member": "Ta", "note": "As the cell repeats, its added Ta and Mg atoms form endless sheets of sites under 4 Å apart. Its own record lists a doubt.", "r²SCAN+rVV10": 65.1, "PBEsol": 74.3, "LDA": 55.4}], "agreement": {"margin": 1.7, "all methods": {"on_each_member's_sign": {"agree": 2, "disagree": 0}, "on_each_pair's_order": {"agree": 1, "disagree": 0}}, "PBEsol against r²SCAN+rVV10": {"on_each_member's_sign": {"agree": 2, "disagree": 0}, "on_each_pair's_order": {"agree": 1, "disagree": 0}, "mean_difference": 5.95, "mean_absolute_difference_as_percent_of_the_mean_size": 12.6, "mean_absolute_difference_in_changes_between_members_as_percent_of_their_mean_size": 18.2}, "LDA against r²SCAN+rVV10": {"on_each_member's_sign": {"agree": 2, "disagree": 0}, "on_each_pair's_order": {"agree": 1, "disagree": 0}, "mean_difference": -6.1, "mean_absolute_difference_as_percent_of_the_mean_size": 12.9, "mean_absolute_difference_in_changes_between_members_as_percent_of_their_mean_size": 20.2}}}, {"quantity": "the gap, in eV", "methods_and_checks": ["DFT in VASP at 0 K, in small ordered cells, from structures that the learned potential PET-MAD proposed. Each functional has its own relaxations, but for the hybrids and any G₀W₀, which are on the r²SCAN+rVV10 structures. Of the checks against measurements that bear on such cells, HSE06 passed 1 and missed none, as the members' records say. A doped cell is one arrangement in one shape of cell, either of which can decide the sign of a change."], "members": [{"member": "Sb", "r²SCAN+rVV10": 2.77, "PBEsol": 2.38, "LDA": 2.38, "HSE06": 3.97, "dielectric-dependent hybrid": 4.14}, {"member": "Ta", "note": "As the cell repeats, its added Ta and Mg atoms form endless sheets of sites under 4 Å apart. Its own record lists a doubt.", "r²SCAN+rVV10": 2.56, "PBEsol": 2.16, "LDA": 2.13, "HSE06": 3.69, "dielectric-dependent hybrid": 3.72}], "agreement": {"margin": 0.02, "all methods": {"on_each_member's_sign": {"agree": 2, "disagree": 0}, "on_each_pair's_order": {"agree": 1, "disagree": 0}}, "PBEsol against r²SCAN+rVV10": {"on_each_member's_sign": {"agree": 2, "disagree": 0}, "on_each_pair's_order": {"agree": 1, "disagree": 0}, "mean_difference": -0.395, "mean_absolute_difference_as_percent_of_the_mean_size": 14.8, "mean_absolute_difference_in_changes_between_members_as_percent_of_their_mean_size": 4.8}, "LDA against r²SCAN+rVV10": {"on_each_member's_sign": {"agree": 2, "disagree": 0}, "on_each_pair's_order": {"agree": 1, "disagree": 0}, "mean_difference": -0.41, "mean_absolute_difference_as_percent_of_the_mean_size": 15.4, "mean_absolute_difference_in_changes_between_members_as_percent_of_their_mean_size": 19.0}, "HSE06 against r²SCAN+rVV10": {"on_each_member's_sign": {"agree": 2, "disagree": 0}, "on_each_pair's_order": {"agree": 1, "disagree": 0}, "mean_difference": 1.17, "mean_absolute_difference_as_percent_of_the_mean_size": 43.7, "mean_absolute_difference_in_changes_between_members_as_percent_of_their_mean_size": 33.3}, "dielectric-dependent hybrid against r²SCAN+rVV10": {"on_each_member's_sign": {"agree": 2, "disagree": 0}, "on_each_pair's_order": {"agree": 1, "disagree": 0}, "mean_difference": 1.26, "mean_absolute_difference_as_percent_of_the_mean_size": 47.5, "mean_absolute_difference_in_changes_between_members_as_percent_of_their_mean_size": 100.0}}}]}